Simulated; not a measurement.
{"formula": "CdZnSeS", "space_group": "P3m1", "property": "Seebeck coefficient against doping and temperature", "of": {"carriers": "holes"}, "method": {"name": "Boltzmann equation at a constant relaxation time, on HSE06's bands with spin–orbit coupling, as our own script fitted them to its levels and r²SCAN's", "program": "The DFT code and BoltzTraP2 26.3.1", "known_error": "In our only tests with gaps over 1 eV in r²SCAN, on three oxides and TiCoSb, whose gaps reach 2.2 eV, it fell short of all 14 measured coefficients, typically by a third."}, "notes": ["BoltzTraP2 interpolated the bands from 104 k-points that symmetry leaves distinct, and misses further points near the edges by about 1 meV.", "Each mass is that of one parabolic band with as many holes and the same conductivity or Seebeck coefficient.", "The values without an axis are for grains of all orientations side by side.", "While one sign of carrier conducts, the coefficient depends on how the relaxation time changes with energy, and not on its length. The second set of values has scattering in proportion to the density of states, which in doped crystals missed measurements by more, nearly always falling short, and sometimes had the wrong sign.", "Doping only moves the Fermi level in the static crystal's bands, which is crude at 10²¹ per cm³. Phonon drag and polarons are left out, and whether the crystal can be so doped or so heated isn't calculated.", "The remaining notes are on the crystal's structure and ground state.", "The gap in r²SCAN is typically 20 to 30% too narrow, by our tests."], "structure": {"cell": {"a": 4.074, "c": 6.691}, "sites": [["Cd", "1a", 0, 0, 0], ["Zn", "1b", "1/3", "2/3", 0.4852], ["Se", "1a", 0, 0, 0.6043], ["S", "1b", "1/3", "2/3", 0.1374]], "relaxed_in": "r²SCAN", "starting_structure": "a calculated one from the Open Quantum Materials Database"}, "values": {"net_doping_per_cm3": [1e+18, 1e+19, 1e+20, 1e+21], "seebeck_coefficient_microvolt_per_K": {"300 K": [456, 269, 133, 48], "600 K": [599, 404, 225, 94], "900 K": [677, 480, 290, 134]}, "seebeck_coefficient_with_scattering_by_density_of_states_microvolt_per_K": {"300 K": [359, 172, 60, 17], "600 K": [491, 297, 134, 43], "900 K": [572, 375, 194, 71]}, "seebeck_coefficient_by_axis_microvolt_per_K": {"a": {"300 K": [447, 259, 127, 48], "600 K": [592, 396, 221, 93], "900 K": [672, 475, 286, 133]}, "c": {"300 K": [507, 316, 155, 47], "600 K": [626, 429, 240, 97], "900 K": [692, 494, 300, 138]}}, "conductivity_over_relaxation_time_1e18_per_ohm_m_s": {"300 K": [0.035, 0.33, 2.7, 23], "600 K": [0.027, 0.27, 2.6, 23], "900 K": [0.025, 0.25, 2.4, 23]}, "conductivity_over_relaxation_time_by_axis_1e18_per_ohm_m_s": {"a": {"300 K": [0.044, 0.42, 3.1, 26], "600 K": [0.032, 0.32, 3.0, 26], "900 K": [0.029, 0.29, 2.8, 25]}, "c": {"300 K": [0.016, 0.17, 1.8, 17], "600 K": [0.018, 0.18, 1.8, 17], "900 K": [0.018, 0.18, 1.8, 17]}}, "fermi_level_below_the_valence_band_top_eV": {"300 K": [-0.07, -0.01, 0.08, 0.28], "600 K": [-0.21, -0.09, 0.04, 0.27], "900 K": [-0.39, -0.21, -0.02, 0.24]}, "conductivity_mass_in_electron_masses": {"300 K": [0.8, 0.85, 1.1, 1.2], "600 K": [1.0, 1.0, 1.1, 1.2], "900 K": [1.1, 1.1, 1.2, 1.3]}, "seebeck_mass_in_electron_masses": {"300 K": [0.75, 0.79, 1.1, 1.6], "600 K": [1.1, 1.2, 1.3, 1.7], "900 K": [1.4, 1.4, 1.5, 1.7]}, "highest_power_factor_over_relaxation_time_1e10_W_per_m_K2_s": {"300 K": 5.7, "600 K": 20, "900 K": 41}, "doping_at_that_power_factor_per_cm3": {"300 K": 3e+20, "600 K": 1e+21, "900 K": 1e+21}, "seebeck_coefficient_at_that_power_factor_microvolt_per_K": {"300 K": 85, "600 K": 94, "900 K": 134}, "with_a_coefficient_of_at_least_100_microvolt_per_K": {"highest_power_factor_over_relaxation_time_1e10_W_per_m_K2_s": {"300 K": 5.6, "600 K": 20}, "doping_at_that_power_factor_per_cm3": {"300 K": 2e+20, "600 K": 9e+20}, "seebeck_coefficient_at_that_power_factor_microvolt_per_K": {"300 K": 101, "600 K": 100}}, "gap_of_these_bands_eV": 2.15}, "ground_state": {"method": "r²SCAN", "program": "dft", "energy_above_hull_meV_per_atom": 41, "magnetic_order": "none"}, "notes_on_the_results": {"notes": ["The bands are r²SCAN's, corrected by a fit to HSE06's own levels at 59 k-points. Near the edges the fit misses a point that is left out of it by about 1 meV, on average.", "The bands have a gap of 2.15 eV, against a gap of 1.62 eV in r²SCAN with spin–orbit coupling.", "Within 0.3 eV of their top, the valence bands have maxima at Γ (one valley) and at Γ (one valley, 0.10 eV lower).", "The highest power factor is sought among the dopings of 10¹⁷ to 10²¹ per cm³ that give the coefficient the carriers' own sign, and leave the Fermi level within 0.5 eV of the gap. At 600 and 900 K it is still rising at one of those limits. At 300 and 600 K its coefficient is under 100 μV/K in size, so the carriers' own conduction of heat would leave a poor thermoelectric."]}, "run_times": {"this_property": ["r²SCAN+SOC single point with band energies, 6 runs (4 atoms, 144 k-points): from 16 s (bands at 4 k-points) to 29 s (bands at 59 k-points) on 4 vCPUs (Intel Xeon), summing to 2.1 min.", "Gaussian-process model of a hybrid's correction to the bands, 3 runs: 2 s each on 4 vCPUs (AMD EPYC), summing to 6 s.", "HSE06+SOC single point with band energies, 2 runs (4 atoms, 75 k-points, light settings): 64 s (bands at 20 k-points) and 70 s (bands at 27 k-points) on 16 vCPUs.", "BoltzTraP2, band interpolation and Boltzmann transport (4 atoms, 12 bands, 104 irreducible k-points): 22 s on 4 vCPUs (AMD EPYC).", "BoltzTraP2, band interpolation and search for valleys (4 atoms, 12 bands, 104 irreducible k-points): 21 s on 4 vCPUs (AMD EPYC).", "Together these used 48 vCPU-minutes."]}}